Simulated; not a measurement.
{"formula": "Sb2Se3", "space_group": "Pnma", "property": "a first look at the phonon spectrum and its stability", "method": {"name": "harmonic phonons in a learned potential, starting from the crystal as relaxed in r²SCAN+rVV10", "program": "the learned potential PET-OMat", "settings": {"potential": "PET-OMat"}, "run_in": "PET-OMat", "by_quantity": ["highest phonon at Γ without LO–TO splitting: PET-OMat, harmonic, on a structure that the potential relaxed and DFT didn't"], "in_general": "The potential, and not DFT, relaxes the crystal. Force constants come from moving each atom in a supercell. A potential has no electric fields or spins, so the LO–TO splitting is missing. In PET-MAD, 14 of 217 non-magnetic crystals known at room temperature have imaginary modes, and nine in ten of the stable ones' entropies lie within 8% of measured ones (CRC Handbook; Robie and Hemingway, 1995). The potential gives the forces, and no DFT is run. Our own scripts relax the crystal, and find the force constants and frequencies at the calculated wavevectors. phonopy interpolates, and the scripts sum over its modes.", "caveats": ["The potential has no electric fields, so a polar insulator's LO–TO splitting is missing, and the top of its spectrum may be too low. PET-OMat learned no dispersion forces, so the low modes that move whole layers, chains or molecules are unsure."]}, "caution": "Some of these results are doubtful; see the notes after them.", "values": {"has_no_imaginary_phonon_by_a_learned_potential": null, "lowest_optical_phonon_at_Γ_(negative_if_imaginary)_by_a_learned_potential_in_cm⁻¹": -6, "highest_phonon_at_Γ_without_the_LO_shift_by_a_learned_potential_in_cm⁻¹": 222, "lowest_phonon_among_the_waves_that_double_the_cell_(negative_if_imaginary)_by_a_learned_potential_in_cm⁻¹": -4, "most_imaginary_phonon_(negative_or_0_if_there_is_none)_by_a_learned_potential_in_cm⁻¹": null, "top_of_the_phonon_spectrum_by_a_learned_potential_in_cm⁻¹": 222, "mean_phonon_frequency_by_a_learned_potential_in_cm⁻¹": null, "ratio_of_the_lowest_phonon_gap's_upper_edge_to_its_lower_(1_if_there_is_no_gap)_by_a_learned_potential": null, "zero-point_energy_by_a_learned_potential_in_meV_per_atom": null, "vibrational_entropy_at_298_K_by_a_learned_potential_in_J/(K·mol_of_atoms)": null, "harmonic_heat_capacity_at_298_K_by_a_learned_potential_in_J/(K·mol_of_atoms)": null}, "structure": {"cell": {"a": 12.01, "b": 3.989, "c": 11.599}, "sites": [["Sb", "4c", 0.0302, 0.25, 0.1708], ["Sb", "4c", 0.3551, 0.25, 0.9615], ["Se", "4c", 0.053, 0.25, 0.6287], ["Se", "4c", 0.2105, 0.25, 0.306], ["Se", "4c", 0.372, 0.25, 0.5541]], "relaxed_in": "r²SCAN+rVV10", "starting_structure": "a measured one from the Crystallography Open Database"}, "notes_on_the_results": {"notes": ["Harmonic phonons in the learned potential PET-OMat, which learned PBE, from moving each atom in a supercell at least 8 Å across. The potential itself relaxed the crystal, to 29.73 Å³ per atom (with a 6% longer than in r²SCAN+rVV10), and every value here is for that structure, which DFT didn't relax. The potential has no electric fields, so a polar insulator's LO–TO splitting is missing, and the top of its spectrum may be too low. PET-OMat learned no dispersion forces, so the low modes that move whole layers, chains or molecules are unsure.", "Structure as PET-OMat, and not DFT, relaxed it: {\"group\": \"Pnma\", \"cell\": {\"a\": 12.733, \"b\": 4.043, \"c\": 11.55}, \"sites\": [[\"Sb\", \"4c\", 0.0343, 0.25, 0.1684], [\"Sb\", \"4c\", 0.3616, 0.25, 0.9633], [\"Se\", \"4c\", 0.0478, 0.25, 0.6323], [\"Se\", \"4c\", 0.2042, 0.25, 0.3091], [\"Se\", \"4c\", 0.3721, 0.25, 0.5492]]} Neighbours: Sb1 has 6 Se (3 at 2.71 to 2.72 and 3 at 3.24 to 3.25 Å). Sb2 has 5 Se (1 at 2.62, 2 at 2.82 and 2 at 3.04 Å) [SbSe₅ square pyramid]. Se1 has 5 Sb (1 at 2.62, 2 at 3.04 and 2 at 3.24 Å). Se2 has 3 Sb (1 at 2.71 and 2 at 2.82 Å). Se3 has 3 Sb (2 at 2.72 and 1 at 3.25 Å, the nearest two 96° apart).", "Stability: not settled. The lowest mode is 6i cm⁻¹ at Γ. That is within the calculation's noise of zero. It has 53% of its kinetic energy on Sb and 47% on Se, and moves the atoms mostly along b. Sb moves furthest.", "At Γ the optical modes are at 6i, 25, 25, 33, 39, 44, 44, 44, 45, 47, 49, 51, 51, 56, 59, 60, 64, 75, 78, 84, 84, 84, 87, 90, 93, 95, 96, 100, 103, 107, 107, 121, 122, 124, 126, 126, 126, 140, 141, 142, 142, 151, 155, 165, 167, 176, 176, 180, 180, 185, 194, 195, 199, 206, 207, 218 and 222 cm⁻¹. The whole spectrum's top is 222 cm⁻¹.", "On the zone's boundary, where a wave doubles the cell, the lowest mode at each point is 4i cm⁻¹ at q = (1/2, 0, 0), 18 cm⁻¹ at q = (1/2, 0, 1/2), 18 cm⁻¹ at q = (0, 0, 1/2), 42 cm⁻¹ at q = (0, 1/2, 0), 42 cm⁻¹ at q = (1/2, 1/2, 0), 42 cm⁻¹ at q = (0, 1/2, 1/2) and 43 cm⁻¹ at q = (1/2, 1/2, 1/2). Here q is in the reciprocal axes of the conventional cell.", "The following don't count as values, since they need every mode to be real, which is in doubt. With every imaginary mode taken as a real one of the same size, the sums over the zone give a mean frequency of 109 cm⁻¹, a zero-point energy of 20.3 meV per atom, and at 298 K an entropy of 45.1 and a heat capacity of 24.2 J/(K·mol of atoms).", "Dispersion: every mode's frequency in cm⁻¹ along three lines from Γ, in the reciprocal axes of the conventional cell, up to the wave that doubles the primitive cell. A point with * is interpolated. On a superlattice under 10 Å across, a low mode with * can be off by half or more, as one was in HfVGe. A mode with * that lies below the lowest calculated one may be the interpolation's own error.", "Along (ζ, 0, 0), ζ = 0: 6i, 0 (×3), 25, 25, 33, 39, 44, 44, 44, 45, 47, 49, 51, 51, 56, 59, 60, 64, 75, 78, 84, 84, 84, 87, 90, 93, 95, 96, 100, 103, 107, 107, 121, 122, 124, 126, 126, 126, 140, 141, 142, 142, 151, 155, 165, 167, 176, 176, 180, 180, 185, 194, 195, 199, 206, 207, 218, 222; ζ = 1/4*: 5i, 3i, 9, 9, 23, 23, 34, 37, 44, 44, 45, 45, 47, 48, 51, 51, 57, 60, 60, 64, 76, 77, 84, 84, 85, 86, 91, 93, 94, 95, 100, 103, 107, 107, 121, 122, 125, 126, 126, 126, 140, 141, 141, 142, 152, 155, 166, 166, 176, 178, 178, 181, 185, 191, 198, 199, 206, 207, 220, 222; ζ = 1/2: 4i (×2), 17 (×2), 19 (×2), 35 (×2), 45 (×2), 45 (×2), 48 (×2), 51 (×2), 59 (×2), 62 (×2), 76 (×2), 84 (×2), 85 (×2), 92 (×2), 95 (×2), 102 (×2), 107 (×2), 122 (×2), 126 (×2), 126 (×2), 141 (×2), 141 (×2), 153 (×2), 166 (×2), 177 (×2), 180 (×2), 188 (×2), 199 (×2), 207 (×2), 222 (×2).", "Along (0, ζ, 0), ζ = 0: as above; ζ = 1/12*: 7i, 3, 24, 25, 26, 27, 30, 36, 42, 42, 51, 52, 53, 54, 55, 57, 57, 59, 63, 66, 74, 77, 83, 83, 85, 87, 92, 94, 97, 97, 102, 105, 108, 108, 122, 123, 124, 124, 126, 127, 141, 142, 142, 142, 150, 154, 163, 164, 174, 176, 178, 179, 183, 192, 195, 198, 205, 207, 217, 220; ζ = 1/4*: 23, 23, 30, 34, 35, 36, 39, 43, 45, 46, 60, 61, 61, 62, 69, 71, 73 (×2), 75, 76, 81, 82, 85, 86, 87, 88, 90, 90, 109, 111, 112, 113, 114, 115, 120, 121, 127 (×2), 127, 130, 141, 143, 144 (×2), 149, 151, 152, 152, 162, 164, 171, 173, 176, 178, 190, 192, 203, 206, 211, 212; ζ = 1/2: 42 (×2), 42 (×2), 48 (×2), 51 (×2), 55 (×2), 56 (×2), 62 (×2), 63 (×2), 68 (×2), 71 (×2), 81 (×2), 82 (×2), 92 (×2), 93 (×2), 104 (×2), 109 (×2), 115 (×2), 116 (×2), 133 (×2), 133 (×2), 140 (×4), 151 (×2), 152 (×2), 161 (×2), 169 (×2), 182 (×2), 185 (×2), 206 (×2), 207 (×2).", "Along (0, 0, ζ), ζ = 0: as above; ζ = 1/4*: 8i, 11, 11, 12, 19, 27, 34, 39, 41, 41, 46, 47, 47 (×2), 53, 53, 53, 54, 71, 73, 77, 80, 82, 84, 86, 87, 93, 94, 99, 101, 101, 103, 108, 108, 121, 122, 126, 126, 127, 128, 140, 140, 142 (×2), 159, 162, 166, 168, 174, 176, 179, 185, 186, 191, 197, 203, 207, 208, 219, 221; ζ = 7/24*: 9i, 13, 13, 14, 22, 27, 33, 39, 40, 40, 47, 47, 47, 48, 52, 53, 53, 54, 71, 72, 78, 80, 84, 85, 85, 90, 93, 94, 100, 101, 102, 103, 108, 108, 121, 122, 126, 126, 128, 129, 140, 140, 142 (×2), 160, 166, 166, 169, 174, 176, 178, 185, 187, 191, 197, 204, 207, 209, 219, 220; ζ = 1/2: 18 (×2), 19 (×2), 22 (×2), 35 (×2), 37 (×2), 47 (×2), 48 (×2), 50 (×2), 54 (×2), 71 (×2), 79 (×2), 84 (×2), 93 (×2), 96 (×2), 101 (×2), 102 (×2), 108 (×2), 122 (×2), 126 (×2), 130 (×2), 140 (×2), 142 (×2), 168 (×2), 170 (×2), 176 (×2), 184 (×2), 188 (×2), 201 (×2), 208 (×2), 219 (×2)."], "on_the_method": {"caveats": ["Stability: not settled.", "The following don't count as values, since they need every mode to be real, which is in doubt. With every imaginary mode taken as a real one of the same size, the sums over the zone give a mean frequency of 109 cm⁻¹, a zero-point energy of 20.3 meV per atom, and at 298 K an entropy of 45.1 and a heat capacity of 24.2 J/(K·mol of atoms).", "Dispersion: every mode's frequency in cm⁻¹ along three lines from Γ, in the reciprocal axes of the conventional cell, up to the wave that doubles the primitive cell. A point with * is interpolated. On a superlattice under 10 Å across, a low mode with * can be off by half or more, as one was in HfVGe. A mode with * that lies below the lowest calculated one may be the interpolation's own error."]}}, "run_times": {"this_calculation": ["The learned potential PET-OMat, relaxation, and finite-displacement phonons in a supercell (160 atoms, 120 displacements): 50 s on 4 vCPUs (AMD EPYC).", "phonopy, phonon spectrum and thermal properties from given force constants (20 atoms): 1 s on 4 vCPUs (AMD EPYC).", "phonopy, phonon dispersion from given force constants (20 atoms): 1 s on 4 vCPUs (AMD EPYC).", "Together these used 3.5 vCPU-minutes."]}}